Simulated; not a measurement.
{"formula": "Ba2CaCr2O6", "space_group": "I4/mmm", "property": "band gap", "method": {"name": "HSE06, without phonons or spin–orbit coupling", "program": "dft", "known_error": "In our tests on 44 magnetic insulators of 3d metals, HSE06 missed the measured gap, mostly an edge of absorption, by 0.7 eV on average, and was usually too wide."}, "notes": ["Coordinates of k are in the reciprocal axes of the conventional cell.", "The remaining notes are on the crystal's structure and ground state.", "r²SCAN+U can choose the wrong magnetic order, or give one to a crystal that really has none."], "values": {"band_gap_eV": 2.12, "gap_type": "direct", "valence_top_at": "zone-boundary point k = (0.5, 0.5, 0)", "conduction_bottom_at": "zone-boundary point k = (0.5, 0.5, 0)", "least_direct_gap_eV": 2.12, "sizes_of_the_largest_moments_within_atomic_spheres_μB": {"Cr": 2.36}}, "structure": {"cell": {"a": 3.926, "c": 20.15}, "sites": [["Ba", "4e", 0, 0, 0.1776], ["Ca", "2a", 0, 0, 0], ["Cr", "4e", 0, 0, 0.4081], ["O", "4e", 0, 0, 0.3141], ["O", "8g", 0, 0.5, 0.0758]], "relaxed_in": "r²SCAN+U (U = 1 eV on Cr)", "starting_structure": "a calculated one from the Open Quantum Materials Database"}, "ground_state": {"method": "r²SCAN+U", "program": "dft", "energy_above_hull_meV_per_atom": 39, "band_gap_eV": 0.86, "magnetic_order": "antiferromagnetic"}, "run_times": {"this_property": ["HSE06 single point with band energies (11 atoms, 49 k-points, bands at 4 k-points, spin-polarised): 26 s on 16 vCPUs (AMD EPYC)."]}}